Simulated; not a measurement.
{"film": "Ni", "face": "Ni(111)", "precursor": "Ni(Me-amd)2", "co_reactants": ["SiH4"], "abbreviations": {"HMe-amd": "N,N'-dimethylacetamidine, C4H10N2", "Me-amd": "N,N'-dimethylacetamidinate, C4H9N2"}, "about": "A calculated cycle of thermal atomic layer deposition (ALD), in growth on one face of the film itself, so it says nothing of nucleation on another material. Its values are calculated, and use a measurement only where they say so. The precursor and the process may never have been tried, and volatility wasn't calculated. * marks an adsorbed species, (g) a gas and (s) a solid. Formulas show which atoms are joined, and no multiple bonds.", "caveat": "In rev-vdW-DF2's tests of this slab with Cl, CO and an adatom, a finer k-mesh than the energies' moved an energy of adsorption by up to 0.01 eV (0.8%), a wider cell (where the site was the same) by 0.007 eV (0.4%), and more held layers by 0.01 eV (0.6%), where the percentages are of those energies' mean size. r²SCAN+rVV10 makes the clean slab a stronger magnet than rev-vdW-DF2 does (0.81 μB an atom against 0.65), and can stand apart on it: counted from CH₄ and H₂, it puts a C atom 0.48 eV higher, against at most 0.13 on the pure metals without spin.", "series": ["Thermal ALD on Ni(111) with SiH4, in which the metal's precursor changes", "Thermal ALD on Ni(111) from Ni(Me-amd)2, in which the co-reactant changes", "Thermal ALD from Ni(Me-amd)2 and SiH4, in which the film or its face changes"], "conditions": "Ni(Me-amd)2 at 10 Pa for 2 s, then SiH4 at 100 Pa for 10 s, each followed by 5 s in vacuum.", "method": {"slab": "The slab was cut from the crystal at rev-vdW-DF2's lattice (a = 3.497 Å), and is 6.1 Å thick, with its lowest 50% of atoms held. It's a magnet in rev-vdW-DF2, with up to 0.7 μB on an atom, and the learned potentials that proposed its structures take no spin.", "dft": "Plane-wave PAW DFT in our DFT code. Each adsorbed fragment and each step was calculated alone on a slab about 11 to 14 Å wide. Learned potentials proposed poses and paths, and rev-vdW-DF2 gave the structures and the adsorbates' harmonic vibrations. r²SCAN+rVV10, optB88-vdW and RPBE are single points on those. optB88-vdW is close kin to rev-vdW-DF2, so their agreement shows little. RPBE has no dispersion, and can leave a molecule unbound on those structures, which acts as a false barrier to its landing, so its kinetics means little for bulky precursors.", "network": "The steps were listed by rule: the loss of each ligand, the scissions of small fragments, chosen transfers of H and of ligands, and the ways to volatile products. A step outside that list may be faster. A metal complex or silane that any of our cycles doses is taken only in the pose in which it lands, even where a step makes it on the face. Some have a form that is lower by 0.2 to about 2 eV, so such a step can be far too slow. A larger ligand breaks down only by the one or two routes that a rough search with the learned potential PET-MAD found easiest, and takes H in one order. That choice matters: for one Ru precursor, adding other cycles' carbon fragments cut the growth 7 to 600 times, and the precursor's own deposition thousands of times.", "rates": "Harmonic transition-state theory, on the adsorbates' own modes less a saddle's lowest, with those under 50 cm⁻¹ raised to that, and ideal gases with their full entropy. There's no tunnelling, and equivalent paths count once. Diffusion and a molecule's landing in its adsorbed state are assumed to have no barrier. An atom joins or leaves a solid, with no barrier, as a bare adatom. On a flat face a lone one usually lies well above the solid, so the last ligand may leave more easily at a real step or island. A metal atom can also do so with one of the face's O, as at a kink, and in a further run with one halogen. Either can give etching, which may or may not be real. Where DFT's layers of a compound film's own elements, or of Al or Zn, gather into islands, atoms also pass straight between those and the solids, which can speed etching as well as growth, though a step's values are a lone adatom's. Other atoms first have to leave theirs.", "simulation": "Our own mean-field rate equations, with 15 sites a nm² and nothing fitted to measurements, ran from the clean face for up to 100 cycles. Residues can go on building up for thousands, so even a growth that isn't marked as still changing may later fall, or stop. By-products never return, one with a metal, Si or B but no C or H leaves no faster than its vapour pressure in that functional allows (where it isn't also a reactant, and the calculated solids and 100 Pa of O2 can make it up; RPBE's is often many powers of ten above the others', and can give false etching), and the face keeps its structure. In a cycle, residues stay on top and block the face, and a solid that their chemical potentials favour is only noted. The precursor was also run by itself, on the steps that all its cycles on this face share, and once more with its metal's carbides, nitrides, oxides and phosphides free to grow and one atomic layer of the film within reach. Any carbon of its own can also become graphite, with no barrier, in a third such run, and in no other. In those three its own O, and its N except on a nitride, are crowded as its other fragments are. No other solid has a surface of its own, so the model can miss the growth of an oxide that ends a real window. The cycles ended sooner only where they repeated exactly, or were very slow to integrate. Any others are marked as still changing if their deposit varied by over 5% plus 0.005 atoms a nm² in the last 30, unless they swing. A swing's mean can depend on the time steps. Si or B that nothing takes up stays adsorbed, so its dose limits itself by assumption. Bare foreign adatoms that are under 1e-20 a site name no solid, unless the face also holds islands of them, or bare carbon chains.", "crowding": "A fragment's binding weakens as in DFT's layers of it, or of one with the same two or more atoms other than H, and steeply beyond the densest, which a small cell can make too sharp for a large ligand. Any other, and NH3, is raised by the layer's spreading pressure times its van der Waals footprint, and if it's volatile by at most its binding. Any attraction in DFT's layers is left out, unless single atoms gather into islands. A gas with a calculated vapour pressure counts as volatile above 1e-4 Pa, a sharp switch that can itself start or stop the growth. Only this cycle's own layers lend their curves, so another cycle on this face may crowd the same fragment differently. A molecule that may lie on top of the layer takes almost no room, so one that evaporates slowly can pile up past a layer. A metal complex's saddle is raised as its reactants are, and any other by the mean of its two sides. There are no hydrogen bonds between unlike species, so NH3 and H2O are hindered too much. In 5678 of our rev-vdW-DF2 calculations of a fragment or a saddle in a layer of another, made after this rule was chosen, the mean rise was 0.52 eV, and 0.80 eV by this rule, whose mean error was 0.50 eV (77% of the rises' mean size). 40% of those layers were of O, CO, Cl or F, and 75% on pure metals. A full layer can jam, since a step's products need their whole size in it, which can give a false lack of growth. Growth can be very sensitive to those sizes: making one residue 7% smaller cut one cycle's a hundredfold, and giving fragments that differ only in H their own sizes, in place of one, moved some onsets by over 200 K, in several functionals alike. The model also assumes that H crowds only H, that bare metal atoms crowd only each other, that a co-reactant's own O, N, halogen, Si, B, Al or Zn species crowd only each other (but for O beside a halide or oxide precursor), and that all the rest crowd each other. In DFT's layers those groups do crowd each other. The assumption stands in for a real layer's defects and for reactions on top of it, so the groups' amounts can add up to more than a real face holds. One further run has a single group. Where a layer was calculated in two cells, and its lone fragment binds more strongly in the wider one than in the narrower, that gain is left out, as is any smaller repulsion."}, "checks_against_measurements": ["This model missed our pass mark against published processes (70% of each outcome right, and temperatures within 50 K, better than guessing their median and 75% in order). So did an earlier version, whose cases guided its changes. It ran at its own doses, on flat faces, and is fitted to no case, but wasn't built blind to any. Growth counted, self-limited or not, at any temperature that the paper tried, unless one foreign solid stayed favoured. The figures are rev-vdW-DF2's. Its new cases are too few for a pass. Of 6 processes that grew the metal, it grew it in 3, but all of those are just old cases with one more dose. In 6 that grew an oxide or a nitride, it grew no metal, but nothing else either. For 7 precursors, its temperatures of decomposition were a mean 219 K from the published ones (42% of the absolute temperature; +162 K with its sign), or 120 K (23%; +40 K) if their carbon can become graphite, against 85 K for guessing their median. Many of the published ones are only upper bounds, and one is disputed. On the old cases, which are no test of the changes, it grew the metal in 19 of the 24 that did (RPBE in 4, and rev-vdW-DF2 in 2 if every adsorbate crowds every other), and wrongly in 3 of the 11 that didn't. It was off by 78 K (16%; +58 K) in 18 lowest reported temperatures of growth, against 47 K for guessing, and by 267 K (50%; +255 K) in 8 of decomposition, or 126 K (24%; +37 K) with graphite, against 86 K. Temperatures outside 50 to 650 °C count as those ends, and without graphite 9 of the 15 precursors didn't decompose below 650 °C. Most of the processes that grew the metal burn the ligands of Ru, Rh or Ir, and none confirms the model's growth from a chloride, or of a silicide or an aluminide.", "The model also missed our pass mark on published processes for Co, Cu, Ni, Pt, W and four nitrides, with no silicide or aluminide among them. They were listed beforehand, but the model was then changed after runs on closely related cycles, and a few weren't calculated. In rev-vdW-DF2 it grew the metal in 13 of 15 that did (7 if every adsorbate crowds every other, and 4 in RPBE), though two of those were only a Cu precursor's own decomposition. The count stayed at 13 until more of nitrogen's steps were added, which made it 14, but that came after these results had been seen, so the gain is no test. It grew the metal in just 2 of 12 more that had been set aside as poorer tests. It grew a conducting nitride in 2 of 10 that did, and only from 450 °C. Of 28 that gave an oxide, another nitride or nothing, it wrongly grew the conductor in 11 (4 with that crowding), and nothing in 14. With O₂ or O₃ as the only co-reactant, all 12 processes of Co, Cu, Ni and W really gave oxides, but it gave the metal in 7. It was off by a mean 122 K (23% of the absolute temperature; +89 K with its sign) in 11 lowest reported temperatures of growth, most of all on the nitrides, against 79 K for guessing their median. In 11 temperatures of decomposition, many only bounds and none on Cu or Ni, it was off by 264 K (51%; +264 K), or 135 K (26%; +84 K) with graphite, against 66 K. Those figures count as 650 °C the 2 that didn't grow below that, and the 7 that didn't decompose (1 with graphite).", "Against the tabulated enthalpies of 26 whole reactions of 12 precursors (halides, carbonyls and RuO₄), for each molecule of precursor, the mean absolute error was 1.57 eV (47% of the mean size) in rev-vdW-DF2, 1.59 (47%) in r²SCAN+rVV10, 1.94 (57%) in optB88-vdW and 1.76 (52%) in RPBE. Every one was too far uphill in every method, so the methods' spread doesn't show this error. VASP repeated three of them in all but RPBE, and was a further 0.05 to 0.36 eV uphill (2% to 13% of the error). In rev-vdW-DF2, 93 differences between them of over 0.3 eV (5.1 on average) were 15% off, and 95% had the right sign. So rev-vdW-DF2 missed our pass mark (0.5 eV and 15%). For 3 that burn two precursors' ligands, the mean absolute error was 5.53 eV (8.9% of the mean size) in rev-vdW-DF2, 4.46 (7.1%) in r²SCAN+rVV10, 5.67 (9.1%) in optB88-vdW and 4.88 (7.8%) in RPBE. So rev-vdW-DF2 missed our pass mark (the same).", "Against 15 barriers of small molecules on Ru, Rh, Ir and NiAl, derived from measurements (three are those of functionals that match molecular beams, one of them RPBE), the mean absolute error was 0.41 eV (46% of the mean size) in rev-vdW-DF2, 0.50 (55%) in r²SCAN+rVV10, 0.35 (39%) in optB88-vdW and 0.16 (18%) in RPBE. On average rev-vdW-DF2 put the 7 from the gas 0.56 eV (77%) too low, the 5 splittings on the surface 0.29 eV (31%) too low and the 3 recombinations 0.28 eV (22%) too high. In rev-vdW-DF2, 29 differences between them of over 0.2 eV (0.87 on average) were 58% off, and 86% had the right sign. So rev-vdW-DF2 missed our pass mark (0.2 eV and 25%, with differences under 50% off and 85% right in sign). RPBE met it. Trends between faces are barely tested. No measured case had a halogen, a precursor or a large ligand, or was on Mo or a silicide.", "Against 9 binding energies of H, O and small molecules on Ru, Rh and Ir, derived from measurements, the mean absolute error was 0.33 eV (29% of the mean size) in rev-vdW-DF2, 0.49 (43%) in r²SCAN+rVV10, 0.33 (29%) in optB88-vdW and 0.29 (25%) in RPBE. In rev-vdW-DF2, all of them were too strong. RPBE's error is mostly that of NH₃ and two alkanes, which it binds too weakly or not at all. In rev-vdW-DF2, 7 differences between them of over 0.2 eV (0.61 on average) were 25% off, and 100% had the right sign. So rev-vdW-DF2 missed our pass mark (0.2 eV and 25%, with differences under 50% off and 85% right in sign). Trends between faces are barely tested. No measured case had a halogen, a precursor or a large ligand, or was on Mo or a compound."], "this_network": {"fragments": 80, "steps": {"with a saddle": 112, "with no saddle on their lowest proposed path": 3, "with an estimated top": 4, "dropped, since a fragment of theirs falls apart by itself": 1}, "layers": 15}, "how_steps_are_given": "Each functional's list is the reaction energy and the barrier (electronic, in eV), and log10 of the rate constant per second at 200, 300 and 400 °C. All are for the bare face, and count from reactants that lie apart, so crowding changes them. A rate is the constant times each reactant's coverage, and a landing's is for one site at its dose's pressure. The bonds and the prefactor are rev-vdW-DF2's, and the prefactor goes with the electronic barrier at 300 °C. The lists of fastest steps rank only scissions, chosen transfers and desorption, and not additions or most other reverse steps, which may be faster.", "cycle": {"simulation": "rev-vdW-DF2's at 400 °C", "outcome": "no growth of Ni, with solid Si favoured", "route": "A closed route for one unit of film, which doesn't run at any useful rate. It's pieced together from the commonest steps in any of that simulation's cycles, with a preference for taking up a co-reactant and for ordinary by-products.", "net": {"reaction": "Ni(Me-amd)2(g) + SiH4(g) → Ni(s) + [CH3][N]1[SiH]2[N]([CH3])[C]12[CH3](g) + C2H6(g) + 2 CH2NH(g)", "electronic energy, and free energy at 200, 300 and 400 °C with each gas at 1 bar, in eV": {"rev-vdW-DF2": [0.46, -1.08, -1.42, -1.74], "r²SCAN+rVV10": [0.69, -0.85, -1.18, -1.5], "optB88-vdW": [0.51, -1.03, -1.36, -1.69], "RPBE": [-0.06, -1.6, -1.93, -2.25]}, "agreement": "The functionals agree on the sign at 300 °C, where they differ by up to 0.75 eV, or 51% of its mean size.", "by_other_methods": {"about": "Enthalpy at 298 K, partly from measurement. The gases and the solid's free atoms are in each method, in Gaussians, with rev-vdW-DF2's vibrations. The atoms condense by their elements' measured enthalpies of sublimation (CRC Handbook, 2000), and a compound forms from its elements in rev-vdW-DF2. It has no spin–orbit coupling, whose lowering of a heavy atom would put deposition further downhill. No rate or simulation uses it. Against the tabulated enthalpies of 12 reductions of gaseous halides and oxides by H₂, the mean absolute error was 0.46 eV (20% of the mean size) in ωB97M-V, 0.55 (23%) in ωB97M(2) and 0.35 (15%) in CCSD(T). So ωB97M-V missed our pass mark (0.5 eV and 15%). On the 26 reactions by which the slabs' methods were checked, the mean absolute error was 0.72 eV (21% of the mean size) in ωB97M-V, 0.85 (25%) in ωB97M(2) and 0.32 (9.4%) in CCSD(T). On the 3 that burn ligands, the mean absolute error was 1.68 eV (2.7% of the mean size) in ωB97M-V, 1.68 (2.7%) in ωB97M(2) and 0.32 (2.1%) in CCSD(T) (on the 1 that gave a value). No scored case had Rh or Ir. The double hybrid ωB97M(2) can break down on Ni and Co complexes: it gives 4.0 eV for Ni(CO)4 → Ni + 4 CO, over twice CCSD(T)'s 1.9. No scored case had Co.", "enthalpy_at_25_°C_eV": {"CCSD(T)": 0.72, "ωB97M-V": 0.12, "ωB97M(2)": 1.12}}}, "doses": [{"dose": "Ni(Me-amd)2", "sum": "Ni(Me-amd)2(g) + C2* + Si* → Ni(s) + [CH3][N]1[SiH]2[N]([CH3])[C]12[CH3](g) + 2 CH2NH(g) + 2 CHC*", "steps": [{"step": "Ni(Me-amd)2(g) → Ni(Me-amd)2*", "rev-vdW-DF2": [-3.37, 0.0, 3.7, 3.7, 3.7], "r²SCAN+rVV10": [-3.81, 0.0, 3.7, 3.7, 3.7], "optB88-vdW": [-3.37, 0.0, 3.7, 3.7, 3.7], "RPBE": [0.29, 0.29, -11.0, -10.4, -9.9]}, {"step": "Ni(Me-amd)2* → Ni(CH3NC(CH3)NCH2)(Me-amd)* + H*", "rev-vdW-DF2": [-0.22, 0.6, 8.1, 9.0, 9.6], "r²SCAN+rVV10": [-0.15, 0.65, 7.5, 8.5, 9.2], "optB88-vdW": [-0.14, 0.7, 7.0, 8.1, 8.9], "RPBE": [-0.05, 0.75, 6.5, 7.7, 8.5], "bonds_at_the_saddle": "C–H 1.52 Å", "log10_prefactor": 14.3}, {"step": "Ni(CH3NC(CH3)NCH2)(Me-amd)* → Ni(Me-amd)* + CH3NC(CH3)NCH2*", "note": "Its top is the highest of several saddles.", "rev-vdW-DF2": [0.31, 0.99, 4.6, 6.4, 7.7], "r²SCAN+rVV10": [0.08, 0.76, 7.0, 8.5, 9.5], "optB88-vdW": [0.18, 0.97, 4.9, 6.7, 7.9], "RPBE": [-0.65, 0.55, 9.3, 10.3, 11.1], "bonds_at_the_saddle": "Ni–N 2.63 Å", "log10_prefactor": 15.2}, {"step": "Ni(Me-amd)* → Ni* + Me-amd*", "rev-vdW-DF2": [0.19, 0.41, 8.8, 9.5, 10.0], "r²SCAN+rVV10": [0.18, 0.51, 7.7, 8.6, 9.3], "optB88-vdW": [0.21, 0.4, 8.9, 9.6, 10.1], "RPBE": [0.19, 0.33, 9.6, 10.2, 10.6], "bonds_at_the_saddle": "Ni–N 3.47 Å", "log10_prefactor": 13.1}, {"step": "CH3NC(CH3)NCH2* → CH3NC(CH3)NCH* + H*", "rev-vdW-DF2": [-0.09, 0.57, 8.6, 9.4, 10.0], "r²SCAN+rVV10": [-0.03, 0.6, 8.2, 9.1, 9.8], "optB88-vdW": [0.01, 0.68, 7.4, 8.5, 9.2], "RPBE": [0.04, 0.68, 7.4, 8.5, 9.2], "bonds_at_the_saddle": "C–H 1.62 Å", "log10_prefactor": 14.4}, {"step": "CH3NC(CH3)NCH* → CH3NC(CH3)NC* + H*", "rev-vdW-DF2": [-0.38, 0.49, 9.2, 9.9, 10.4], "r²SCAN+rVV10": [-0.22, 0.64, 7.6, 8.6, 9.3], "optB88-vdW": [-0.38, 0.5, 9.0, 9.8, 10.3], "RPBE": [-0.53, 0.31, 11.1, 11.5, 11.7], "bonds_at_the_saddle": "C–H 1.45 Å", "log10_prefactor": 14.2}, {"step": "CH3NC(CH3)NC* → CH2NC(CH3)NC* + H*", "rev-vdW-DF2": [0.06, 0.78, 5.8, 6.9, 7.8], "r²SCAN+rVV10": [0.16, 0.83, 5.2, 6.5, 7.4], "optB88-vdW": [0.13, 0.89, 4.6, 6.0, 6.9], "RPBE": [0.33, 1.03, 3.2, 4.8, 5.9], "bonds_at_the_saddle": "C–H 1.54 Å", "log10_prefactor": 13.8}, {"step": "CH2NC(CH3)NC* → CHNC(CH3)NC* + H*", "rev-vdW-DF2": [-0.18, 0.5, 9.0, 9.7, 10.2], "r²SCAN+rVV10": [-0.24, 0.44, 9.7, 10.3, 10.7], "optB88-vdW": [-0.07, 7.7, 8.7, 9.4], "RPBE": [-0.06, 0.67, 7.2, 8.3, 9.0], "bonds_at_the_saddle": "C–H 1.64 Å", "log10_prefactor": 14.1}, {"step": "CHNC(CH3)NC* → CNC(CH3)NC* + H*", "rev-vdW-DF2": [-0.72, 0.18, 13.0, 13.1, 13.1], "r²SCAN+rVV10": [-0.7, 0.17, 13.0, 13.1, 13.1], "optB88-vdW": [-0.7, 0.22, 12.5, 12.8, 12.9], "RPBE": [-0.85, 0.03, 13.0, 13.1, 13.1], "bonds_at_the_saddle": "C–H 1.44 Å", "log10_prefactor": 14.6}, {"step": "CNC(CH3)NC* → CNC(CH2)NC* + H*", "rev-vdW-DF2": [0.64, 1.73, -4.0, -1.2, 0.9], "r²SCAN+rVV10": [0.63, 1.79, -4.7, -1.7, 0.4], "optB88-vdW": [0.65, 1.74, -4.2, -1.3, 0.8], "RPBE": [0.76, 2.08, -7.8, -4.3, -1.8], "bonds_at_the_saddle": "C–H 1.83 Å", "log10_prefactor": 14.0}, {"step": "CNC(CH2)NC* → CH2CNC* + CN*", "rev-vdW-DF2": [0.76, 1.44, -1.5, 1.1, 2.8], "r²SCAN+rVV10": [0.4, 1.38, -0.8, 1.6, 3.3], "optB88-vdW": [0.84, 1.5, -2.1, 0.6, 2.4], "RPBE": [1.3, 1.95, -6.9, -3.4, -0.9], "bonds_at_the_saddle": "C–N 1.92 Å", "log10_prefactor": 13.8}, {"step": "CH2CNC* → CH2C* + CN*", "rev-vdW-DF2": [-0.59, 0.42, 9.3, 10.0, 10.6], "r²SCAN+rVV10": [-0.79, 0.41, 9.4, 10.2, 10.7], "optB88-vdW": [-0.61, 0.4, 9.5, 10.2, 10.7], "RPBE": [-0.59, 0.4, 9.5, 10.3, 10.8], "bonds_at_the_saddle": "N–C 1.84 Å", "log10_prefactor": 13.7}, {"step": "CH2C* → CHC* + H*", "rev-vdW-DF2": [-0.03, 0.84, 5.4, 6.7, 7.6], "r²SCAN+rVV10": [-0.11, 0.75, 6.3, 7.5, 8.3], "optB88-vdW": [0.08, 0.96, 4.1, 5.6, 6.7], "RPBE": [0.16, 1.01, 3.6, 5.2, 6.4], "bonds_at_the_saddle": "C–H 1.34 Å", "log10_prefactor": 14.1}, {"step": "C2* + H* → CHC*", "rev-vdW-DF2": [-0.51, 0.79, 5.5, 6.9, 7.9], "r²SCAN+rVV10": [-0.42, 0.86, 4.7, 6.3, 7.4], "optB88-vdW": [-0.53, 0.82, 5.1, 6.6, 7.6], "RPBE": [-0.57, 0.78, 5.6, 7.0, 7.9], "bonds_at_the_saddle": "C–H 1.46 Å", "log10_prefactor": 13.8}, {"step": "CN* + H* → CNH*", "times": "2", "rev-vdW-DF2": [0.0, 1.05, 3.2, 5.1, 6.5], "r²SCAN+rVV10": [0.34, 1.23, 1.3, 3.5, 5.1], "optB88-vdW": [-0.05, 1.04, 3.3, 5.2, 6.5], "RPBE": [-0.26, 0.92, 4.6, 6.3, 7.5], "bonds_at_the_saddle": "N–H 1.38 Å", "log10_prefactor": 14.3}, {"step": "CNH* + H* → CHNH*", "times": "2", "rev-vdW-DF2": [0.16, 0.97, 2.0, 3.9, 5.2], "r²SCAN+rVV10": [0.0, 0.93, 2.4, 4.2, 5.5], "optB88-vdW": [0.17, 0.98, 1.9, 3.8, 5.1], "RPBE": [0.3, 0.93, 2.4, 4.2, 5.4], "bonds_at_the_saddle": "C–H 1.35 Å", "log10_prefactor": 12.4}, {"step": "CHNH* + H* → CH2NH*", "times": "2", "rev-vdW-DF2": [0.39, 0.66, 6.1, 7.3, 8.2], "r²SCAN+rVV10": [0.32, 0.61, 6.6, 7.8, 8.6], "optB88-vdW": [0.68, 5.9, 7.2, 8.1], "RPBE": [0.31, 0.64, 6.3, 7.5, 8.4], "bonds_at_the_saddle": "C–H 1.58 Å", "log10_prefactor": 13.1}, {"step": "CH2NH* → CH2NH(g)", "times": "2", "rev-vdW-DF2": [1.35, 1.35, 3.6, 6.0, 7.7], "r²SCAN+rVV10": [1.62, 1.62, 0.7, 3.6, 5.6], "optB88-vdW": [1.24, 1.24, 4.8, 7.0, 8.5], "RPBE": [0.4, 0.4, 13.0, 13.1, 13.1], "log10_prefactor": 17.9}, {"step": "Si* + H* → SiH*", "rev-vdW-DF2": [0.17, 0.76, 5.3, 6.7, 7.7], "r²SCAN+rVV10": [0.13, 0.72, 5.7, 7.0, 8.0], "optB88-vdW": [0.14, 0.73, 5.6, 7.0, 7.9], "RPBE": [0.06, 0.68, 6.1, 7.4, 8.3], "bonds_at_the_saddle": "Si–H 1.54 Å", "log10_prefactor": 13.4}, {"step": "Me-amd* + SiH* → SiHN(C(CH3)(NCH3))(CH3)*", "rev-vdW-DF2": [0.04, 0.25, 9.8, 10.3, 10.6], "r²SCAN+rVV10": [0.09, 0.35, 8.8, 9.4, 9.9], "optB88-vdW": [0.02, 0.22, 10.1, 10.6, 10.9], "RPBE": [0.02, 0.22, 10.1, 10.5, 10.8], "bonds_at_the_saddle": "N–Si 2.54 Å", "log10_prefactor": 12.5}, {"step": "SiHN(C(CH3)(NCH3))(CH3)* → cyclo[C(CH3)N(CH3)SiHN(CH3)]*", "rev-vdW-DF2": [0.6, 6.6, 7.7, 8.4], "r²SCAN+rVV10": [0.55, 0.75, 5.0, 6.3, 7.3], "optB88-vdW": [0.42, 0.69, 5.6, 6.9, 7.7], "RPBE": [0.56, 0.86, 3.8, 5.4, 6.4], "bonds_at_the_saddle": "N–Si 2.13 Å", "log10_prefactor": 12.9}, {"step": "cyclo[C(CH3)N(CH3)SiHN(CH3)]* → [CH3][N]1[SiH]2[N]([CH3])[C]12[CH3]*", "note": "In DFT further bonds parted beyond its top.", "rev-vdW-DF2": [0.0, 13.0, 13.1, 13.1], "r²SCAN+rVV10": [0.0, 13.0, 13.1, 13.1], "optB88-vdW": [-0.61, 0.0, 13.0, 13.1, 13.1], "RPBE": [-1.39, 0.0, 13.0, 13.1, 13.1], "bonds_at_the_saddle": "Si–C 2.58 Å", "log10_prefactor": 13.1}, {"step": "[CH3][N]1[SiH]2[N]([CH3])[C]12[CH3]* → [CH3][N]1[SiH]2[N]([CH3])[C]12[CH3](g)", "rev-vdW-DF2": [3.61, 3.61, -19.9, -13.4, -8.8], "r²SCAN+rVV10": [3.9, 3.9, -23.0, -15.9, -10.9], "optB88-vdW": [3.55, 3.55, -19.2, -12.8, -8.3], "RPBE": [2.44, 2.44, -7.5, -3.1, 0.0], "log10_prefactor": 18.4}, {"step": "Ni* → Ni(s)", "reaction_energy_eV": {"rev-vdW-DF2": -1.17, "r²SCAN+rVV10": -1.26, "optB88-vdW": -1.11, "RPBE": -1.05}}]}, {"dose": "SiH4", "sum": "SiH4(g) + 2 CHC* → C2H6(g) + C2* + Si*", "steps": [{"step": "SiH4(g) → SiH4*", "rev-vdW-DF2": [-1.83, 0.0, 5.2, 5.1, 5.1], "r²SCAN+rVV10": [-2.15, 0.0, 5.2, 5.1, 5.1], "optB88-vdW": [-1.59, 0.0, 5.2, 5.1, 5.1], "RPBE": [-1.0, 0.0, 5.2, 5.1, 5.1]}, {"step": "CHC* → C2* + H*", "rev-vdW-DF2": [0.51, 1.3, 1.0, 3.1, 4.7], "r²SCAN+rVV10": [0.42, 1.28, 1.2, 3.3, 4.8], "optB88-vdW": [0.53, 1.35, 0.4, 2.6, 4.2], "RPBE": [0.57, 1.35, 0.4, 2.7, 4.3], "bonds_at_the_saddle": "C–H 1.46 Å", "log10_prefactor": 14.5}, {"step": "SiH4* → SiH* + 3 H*, with no saddle by assumption", "note": "Many starts of SiH4* fell apart as they relaxed on the learned potential PET-MAD, so the simulation lets it split and rejoin with no saddle, beside any path that has one. DFT didn't test that.", "reaction_energy_eV": {"rev-vdW-DF2": -1.01, "r²SCAN+rVV10": -0.78, "optB88-vdW": -1.0, "RPBE": -0.9}}, {"step": "SiH* → Si* + H*", "rev-vdW-DF2": [-0.17, 0.58, 7.3, 8.3, 9.0], "r²SCAN+rVV10": [-0.13, 0.59, 7.2, 8.2, 9.0], "optB88-vdW": [-0.14, 0.59, 7.2, 8.3, 9.0], "RPBE": [-0.06, 6.9, 8.0, 8.7], "bonds_at_the_saddle": "Si–H 1.54 Å", "log10_prefactor": 13.4}, {"step": "CHC* + H* → CH2C*", "rev-vdW-DF2": [0.03, 0.87, 3.9, 5.5, 6.7], "r²SCAN+rVV10": [0.11, 0.86, 4.0, 5.6, 6.7], "optB88-vdW": [-0.08, 0.89, 3.7, 5.4, 6.5], "RPBE": [-0.16, 0.84, 4.2, 5.8, 6.9], "bonds_at_the_saddle": "C–H 1.34 Å", "log10_prefactor": 13.2}, {"step": "CH2C* + H* → CH3C*", "rev-vdW-DF2": [-0.23, 0.68, 6.0, 7.3, 8.2], "r²SCAN+rVV10": [-0.14, 0.71, 5.6, 6.9, 7.9], "optB88-vdW": [-0.28, 0.71, 5.6, 7.0, 7.9], "RPBE": [-0.43, 0.68, 6.0, 7.2, 8.1], "bonds_at_the_saddle": "C–H 1.57 Å", "log10_prefactor": 13.2}, {"step": "CH3C* + H* → CH3CH*", "rev-vdW-DF2": [0.63, 0.78, 4.7, 6.2, 7.3], "r²SCAN+rVV10": [0.53, 0.74, 5.2, 6.6, 7.6], "optB88-vdW": [0.79, 4.6, 6.1, 7.2], "RPBE": [0.59, 0.77, 4.9, 6.3, 7.4], "bonds_at_the_saddle": "C–H 1.58 Å", "log10_prefactor": 13.1}, {"step": "CH3CH* + H* → C2H5*", "rev-vdW-DF2": [0.27, 0.69, 5.9, 7.2, 8.2], "r²SCAN+rVV10": [0.15, 0.66, 6.2, 7.5, 8.4], "optB88-vdW": [0.22, 0.69, 5.9, 7.2, 8.1], "RPBE": [0.19, 0.67, 6.1, 7.4, 8.3], "bonds_at_the_saddle": "C–H 1.61 Å", "log10_prefactor": 13.3}, {"step": "C2H5* + H* → C2H6*", "rev-vdW-DF2": [-0.05, 0.66, 6.3, 7.6, 8.5], "r²SCAN+rVV10": [0.05, 0.83, 4.4, 6.1, 7.2], "optB88-vdW": [-0.21, 0.6, 7.0, 8.2, 9.0], "RPBE": [-0.59, 0.48, 8.3, 9.2, 9.9], "bonds_at_the_saddle": "C–H 1.59 Å", "log10_prefactor": 13.4}, {"step": "C2H6* → C2H6(g)", "rev-vdW-DF2": [0.24, 0.24, 11.7, 12.0, 12.2], "r²SCAN+rVV10": [0.3, 0.3, 11.0, 11.4, 11.7], "optB88-vdW": [0.3, 0.3, 11.0, 11.4, 11.7], "RPBE": [-0.17, 0.0, 13.0, 13.1, 13.1], "log10_prefactor": 14.1}]}]}, "competing_reactions": {"fastest_steps_of_each_reactant_and_ligand": {"Ni(Me-amd)2*": [{"step": "Ni(Me-amd)2* → Ni(CH3NC(CH3)NCH2)(Me-amd)* + H*", "values": "as above"}, {"step": "Ni(Me-amd)2* → Ni(Me-amd)* + Me-amd*", "rev-vdW-DF2": [0.27, 0.94, 5.5, 7.3, 8.5], "r²SCAN+rVV10": [0.03, 0.78, 7.2, 8.7, 9.7], "optB88-vdW": [0.16, 0.85, 6.5, 8.1, 9.2], "RPBE": [-0.67, 0.32, 12.1, 12.7, 13.1], "bonds_at_the_saddle": "Ni–N 2.97 Å", "log10_prefactor": 15.6}, {"step": "Ni(Me-amd)2* + H* → Ni(Me-amd)* + HMe-amd*", "note": "Its top is the highest of several saddles.", "rev-vdW-DF2": [0.55, 1.54, -0.5, 2.4, 4.4], "r²SCAN+rVV10": [0.49, 1.59, -1.0, 2.0, 4.0], "optB88-vdW": [0.45, 1.5, -0.1, 2.7, 4.7], "RPBE": [-0.2, 1.07, 4.5, 6.5, 7.9], "bonds_at_the_saddle": "Ni–N 1.96 Å, N–H 1.43 Å", "log10_prefactor": 15.9}, {"step": "Ni(Me-amd)2* → Ni(Me-amd)2(g)", "rev-vdW-DF2": [3.37, 3.37, -11.2, -5.0, -0.6], "r²SCAN+rVV10": [3.81, 3.81, -15.9, -8.9, -4.0], "optB88-vdW": [3.37, 3.37, -11.2, -5.0, -0.7], "RPBE": [-0.29, 0.0, 13.0, 13.1, 13.1], "log10_prefactor": 24.6}], "SiH4*": [{"step": "SiH4* → SiH* + 3 H*, with no saddle by assumption", "values": "as above"}, {"step": "SiH4* → SiH4(g)", "rev-vdW-DF2": [1.83, 1.83, -5.1, -1.7, 0.7], "r²SCAN+rVV10": [2.15, 2.15, -8.5, -4.5, -1.7], "optB88-vdW": [1.59, 1.59, -2.6, 0.4, 2.5], "RPBE": [1.0, 1.0, 3.7, 5.6, 6.9], "log10_prefactor": 14.4}], "Me-amd*": [{"step": "Me-amd* → CH3NC(CH3)NCH2* + H*", "rev-vdW-DF2": [-0.19, 0.55, 8.7, 9.5, 10.1], "r²SCAN+rVV10": [-0.1, 0.64, 7.8, 8.7, 9.4], "optB88-vdW": [-0.12, 0.65, 7.6, 8.6, 9.3], "RPBE": [-0.04, 0.69, 7.3, 8.3, 9.1], "bonds_at_the_saddle": "C–H 1.52 Å", "log10_prefactor": 14.4}]}, "the_precursor_alone": {"about": "One dose and purge of the precursor on the clean face at 400 °C, in rev-vdW-DF2's simulation.", "gases_given_off_less_taken_up_per_nm2": {"H2(g)": 17, "HCN(g)": 9.5, "Ni(Me-amd)2(g)": -2.4, "C2H2(g)": 0.02}, "left_on_each_nm2": {"C2*": 4.7, "C*": 0.093}, "one_of_its_routes": "Ni(Me-amd)2(g) → Ni(s) + 4 HCN(g) + 7 H2(g) + 2 C2*", "steps": [{"step": "Ni(Me-amd)2(g) → Ni(Me-amd)2*", "values": "as above"}, {"step": "Ni(Me-amd)2* → Ni(CH3NC(CH3)NCH2)(Me-amd)* + H*", "values": "as above"}, {"step": "Ni(CH3NC(CH3)NCH2)(Me-amd)* → Ni(Me-amd)* + CH3NC(CH3)NCH2*", "values": "as above"}, {"step": "Ni(Me-amd)* → Ni* + Me-amd*", "values": "as above"}, {"step": "Me-amd* → CH3NC(CH3)NCH2* + H*", "values": "as above"}, {"step": "CH3NC(CH3)NCH2* → CH3NC(CH3)NCH* + H*", "times": "2", "values": "as above"}, {"step": "CH3NC(CH3)NCH* → CH3NC(CH3)NC* + H*", "times": "2", "values": "as above"}, {"step": "CH3NC(CH3)NC* → CH2NC(CH3)NC* + H*", "times": "2", "values": "as above"}, {"step": "CH2NC(CH3)NC* → CHNC(CH3)NC* + H*", "times": "2", "values": "as above"}, {"step": "CHNC(CH3)NC* → CNC(CH3)NC* + H*", "times": "2", "values": "as above"}, {"step": "CNC(CH3)NC* → CNC(CH2)NC* + H*", "times": "2", "values": "as above"}, {"step": "CNC(CH2)NC* → CH2CNC* + CN*", "times": "2", "values": "as above"}, {"step": "CH2CNC* → CH2C* + CN*", "times": "2", "values": "as above"}, {"step": "CH2C* → CHC* + H*", "times": "2", "values": "as above"}, {"step": "CHC* → C2* + H*", "times": "2", "values": "as above"}, {"step": "CN* + H* → HCN*", "times": "4", "rev-vdW-DF2": [-0.07, 1.0, 3.3, 5.2, 6.5], "r²SCAN+rVV10": [0.06, 1.1, 2.3, 4.3, 5.7], "optB88-vdW": [-0.07, 1.02, 3.1, 5.0, 6.3], "RPBE": [-0.09, 1.0, 3.3, 5.2, 6.5], "bonds_at_the_saddle": "C–H 1.66 Å", "log10_prefactor": 13.9}, {"step": "HCN* → HCN(g)", "times": "4", "rev-vdW-DF2": [1.7, 1.7, -0.9, 2.2, 4.3], "r²SCAN+rVV10": [1.92, 1.92, -3.2, 0.3, 2.7], "optB88-vdW": [1.55, 1.55, 0.7, 3.5, 5.4], "RPBE": [0.83, 0.83, 8.3, 9.8, 10.8], "log10_prefactor": 17.1}, {"step": "2 H* → H2*, with no saddle by assumption", "times": "7", "note": "Many starts of H2* fell apart as they relaxed on the learned potential PET-MAD, so the simulation lets it split and rejoin with no saddle, beside any path that has one. DFT didn't test that.", "reaction_energy_eV": {"rev-vdW-DF2": 0.82, "r²SCAN+rVV10": 0.85, "optB88-vdW": 0.79, "RPBE": 0.76}}, {"step": "H2* → H2(g)", "times": "7", "rev-vdW-DF2": [0.26, 0.26, 11.8, 12.2, 12.4], "r²SCAN+rVV10": [0.35, 0.35, 10.9, 11.4, 11.7], "optB88-vdW": [0.2, 0.2, 12.5, 12.7, 12.9], "RPBE": [0.0, 0.0, 13.0, 13.1, 13.1], "log10_prefactor": 14.4}, {"step": "Ni* → Ni(s)", "values": "as above"}]}, "by_thermodynamics": {"about": "Each reactant's most favourable overall reaction by itself or with the film, whatever its rate, among the calculated solids and this network's gases, by rev-vdW-DF2's free energy at 300 °C.", "Ni(Me-amd)2": {"reaction": "Ni(Me-amd)2(g) → Ni(s) + 7/2 C(s) + 2 N2(g) + 9/2 CH4(g)", "electronic energy, and free energy at 200, 300 and 400 °C with each gas at 1 bar, in eV": {"rev-vdW-DF2": [-3.62, -7.42, -8.11, -8.79], "r²SCAN+rVV10": [-3.66, -7.45, -8.15, -8.83], "optB88-vdW": [-3.75, -7.54, -8.24, -8.92], "RPBE": [-4.39, -8.19, -8.88, -9.56]}, "agreement": "The functionals agree on the sign at 300 °C, where they differ by up to 0.77 eV, or 9% of its mean size."}, "SiH4": {"reaction": "3 Ni(s) + SiH4(g) → Ni3Si(s) + 2 H2(g)", "electronic energy, and free energy at 200, 300 and 400 °C with each gas at 1 bar, in eV": {"rev-vdW-DF2": [-2.02, -2.55, -2.65, -2.76], "r²SCAN+rVV10": [-1.96, -2.5, -2.59, -2.7], "optB88-vdW": [-1.74, -2.27, -2.37, -2.48], "RPBE": [-1.72, -2.25, -2.35, -2.46]}, "agreement": "The functionals agree on the sign at 300 °C, where they differ by up to 0.30 eV, or 12% of its mean size."}}, "decomposition_in_the_gas": {"method": "Single points in Gaussian bases in our DFT code, on PBE0-D3(BJ) structures, for the single steps that a search with the learned potential OrbMol-v2 found likeliest. Saddles have transition-state theory's rates, and bonds that break without one a ceiling, from rejoining at every collision. The rates are for 10 Pa of the vapour in 100 Pa of N2, and are forward ones alone, so less is lost where the products rejoin. Surfaces, chains and routes of several steps aren't counted, and can be far faster. Against 5 measured rates of silanes' and aluminium alkyls' eliminations at high pressure, the rates were off by a mean factor of 18.1 in ωB97M-V, 19.8 in PBE0-D3(BJ) and 86.0 in r²SCAN-D4. As free-energy barriers, in ωB97M-V, 8 differences between them of over 0.2 eV (0.68 on average) were 29% off, and 100% had the right sign. So ωB97M-V missed our pass mark (tenfold, with differences under 50% off and 85% right in sign). No transition metal's rate was checked, nor the slowing at low pressure. These rates aren't in the simulation.", "Ni(Me-amd)2": {"fastest_at_400_°C": "Ni(Me-amd)2 → NiH(Me-amd) + CH3NC(CH3)NCH2", "doubts": ["Some of these results are doubtful; see the notes after them."], "log10 of a ceiling on the calculated channels' forward rate per second at 200, 300 and 400 °C": {"ωB97M-V": [-7.4, -2.3, 1.3], "PBE0-D3(BJ)": [-8.8, -3.4, 0.4], "r²SCAN-D4": [-7.5, -3.5, -0.3], "ωB97M(2)": [-10.5, -4.7, -1.8], "CCSD(T)": [-9.3, -5.1, -1.8]}, "notes_on_the_results": {"doubts": ["The fastest channel, Ni(Me-amd)2 → NiH(Me-amd) + CH3NC(CH3)NCH2, needs a change of spin, so its real rate may be lower by many powers of ten.", "ωB97M-V's energy of Ni(Me-amd)2 → NiH(Me-amd) + CH3NC(CH3)NCH2 is 43 kJ/mol below CCSD(T)'s 326 (both electronic), so the main value is unsure.", "The energy of Ni(Me-amd)2 → NiH(Me-amd) + CH3NC(CH3)NCH2 by ωB97M(2) lies 43 kJ/mol outside the other functionals' 283 to 305 (all electronic). Either side may be wrong."]}}, "SiH4": {"fastest_at_400_°C": "SiH4 → SiH2 + H2", "doubts": ["This molecule is one of the check's. At 837 °C and high pressure, ωB97M-V's rate for single molecules is 7.4 times too slow."], "log10 of the calculated channels' forward rate per second at 200, 300 and 400 °C": {"ωB97M-V": [-13.9, -9.4, -6.3], "PBE0-D3(BJ)": [-14.8, -10.2, -6.9], "r²SCAN-D4": [-15.2, -10.5, -7.2], "ωB97M(2)": [-14.9, -10.2, -7.0], "CCSD(T)": [-14.4, -9.8, -6.7]}}}}, "simulated_growth": {"about": "Simulated every 25 °C. Growth is the metal's atoms a nm² in the last cycle, and counts from 0.15. It's unlimited, as in chemical vapour deposition, if it's over 30 or if a dose of the precursor by itself still deposits over a quarter as much after 200 to 1,900 s of it, on the shared steps, which lack any traps or routes that this cycle's add. That deposit may then still be changing, by tenfold or more. What one reactant deposits otherwise is named at about that share, and etching is a net loss of the metal. Such rates assume an endless supply of gas. Self-limited growth needn't be saturated, since the cycle may clear the residues that stop a reactant by itself. A window is where growth is self-limited, the metal's share of the deposit is within 9 at.% of the film's, the precursor doesn't go on depositing with its residues, and no foreign solid is named. One is named only if it's favoured at the end of every dose (in unlimited growth, of the precursor's), among the elements and the incomplete set of compounds, nearly all binary, that were calculated. The face also has to hold over one atom a nm² of each of its foreign elements, even if only in whole ligands, so a solid may be favoured within a window too. Of several, the one that gains most for each of its atoms is named, though another may be more stable. All four functionals put every checked deposition from a halide, a carbonyl or RuO4 too far uphill, by about half of its enthalpy's mean size, so a lack of growth, or etching, may be false even where they agree.", "doubt": "The precursor's carbon has no sink in the model's main runs, so any that stays shuts the face, and limits the growth by assumption. A lack of deposition by the precursor alone, or a window's upper end, is therefore no sign that it's stable. In the other limit, if its carbon can also become graphite with no barrier, which may be too easy, the precursor alone first goes on depositing at 300 °C in rev-vdW-DF2. Only bare C atoms and chains become graphite, so any other fragments can jam the face, and delay that by over 100 K.", "rev-vdW-DF2": {"outcomes": {"50 to 650 °C": "no growth of Ni, with solid Si favoured"}, "°C": [100, 150, 200, 250, 300, 350, 400], "Ni in a cycle": [0, 0, 0, 0, 0, 0, 0], "Ni from the precursor alone, with no sink for its carbon": [0, 0, 0, 0, 0, 0, 0], "Ni from the precursor alone, if its residues can form solids, and its carbon graphite, with no barrier": [0, 0, 0, 0.014, 0.46, 2.5, 13], "C left in broken ligands by its first dose": [12, 12, 12, 12, 11, 7.5, 9.5], "at_400_°C_where_the_cycles_give_no_growth": {"left_on_each_nm2": {"Si*": 19, "C2*": 4.7, "C*": 0.094}, "most_limiting_step": "Ni(Me-amd)2* → Ni(CH3NC(CH3)NCH2)(Me-amd)* + H*, in the dose and purge of Ni(Me-amd)2. Its barrier on the bare face is 0.60 eV. Made ten times faster both ways, it raises the growth a few cycles later from 0.00011 to 0.00063, the most of 22 tried that pile up no residue. Over the last 20 of 200 more cycles the mean growth is 0.00038 with that haste, and 7.3e-05 without."}}, "r²SCAN+rVV10": {"outcomes": {"50 to 650 °C": "no growth of Ni, with solid Si favoured"}, "°C": [100, 150, 200, 250, 300, 350, 400], "Ni in a cycle": [0, 0, 0, 0, 0, 0, 0], "Ni from the precursor alone, with no sink for its carbon": [0, 0, 0, 0, 0, 0, 0], "Ni from the precursor alone, if its residues can form solids, and its carbon graphite, with no barrier": [0, 0, 0, 0.0083, 0.18, 1.8, 8.4], "C left in broken ligands by its first dose": [15, 15, 15, 14, 12, 9.0, 9.4], "at_400_°C_where_the_cycles_give_no_growth": {"left_on_each_nm2": {"Si*": 20, "C2*": 4.7, "C*": 0.056}, "most_limiting_step": "None was confirmed. Making SiH4* → SiH* + 3 H* ten times faster both ways raises the growth a few cycles later from 4.6e-05 to 8e-05, the most of 18 tried that pile up no residue, but that gain fades. Over the last 20 of 200 more cycles the mean growth is 3.3e-05 with that haste, and 2.7e-05 without. No other step was followed so long."}}, "optB88-vdW": {"outcomes": {"50 to 650 °C": "no growth of Ni, with solid Si favoured"}, "°C": [100, 150, 200, 250, 300, 350, 400], "Ni in a cycle": [0, 0, 0, 0, 0, 0, 0], "Ni from the precursor alone, with no sink for its carbon": [0, 0, 0, 0, 0.017, 0, 0], "Ni from the precursor alone, if its residues can form solids, and its carbon graphite, with no barrier": [0, 0, 0, 0.0057, 0.35, 2.0, 8.5], "C left in broken ligands by its first dose": [12, 12, 12, 12, 11, 7.1, 9.4], "at_400_°C_where_the_cycles_give_no_growth": {"left_on_each_nm2": {"Si*": 19, "C2*": 4.7, "C*": 0.14}, "most_limiting_step": "C2H2* → C2H2(g), in the dose and purge of Ni(Me-amd)2. Its barrier on the bare face is 2.65 eV. Made ten times faster both ways, it raises the growth a few cycles later from 0.0025 to 0.88, the most of 19 tried that pile up no residue. Over the last 20 of 200 more cycles the mean growth is 0.88 with that haste, and 0.0024 without."}}, "RPBE": {"outcomes": {"50 to 650 °C": "no growth of Ni, with solid Si favoured"}, "°C": [100, 150, 200, 250, 300, 350, 400], "Ni in a cycle": [0, 0, 0, 0, 0, 0, 0], "Ni from the precursor alone, with no sink for its carbon": [0, 0, 0, 0, 0, 0, 0], "Ni from the precursor alone, if its residues can form solids, and its carbon graphite, with no barrier": [0, 0, 0, 0, 0, 0, 0], "C left in broken ligands by its first dose": [0, 0, 0, 0, 0, 0, 0], "at_400_°C_where_the_cycles_give_no_growth": {"left_on_each_nm2": {"Si*": 19}}}, "rev-vdW-DF2, if every adsorbate crowds every other": {"50 to 100 °C": "no growth of Ni, with solid Ni2Si favoured", "125 to 150 °C": "no growth of Ni, with solid C favoured", "175 to 225 °C": "no growth of Ni, with solid Si3N4 favoured", "250 to 350 °C": "no growth of Ni, with solid C favoured", "375 to 650 °C": "no growth of Ni, with solid NiSi favoured"}}, "one_simulated_cycle": {"about": "Cycle 100 of rev-vdW-DF2's simulation at 400 °C, on each nm². Only the largest amounts are given.", "doses": [{"dose": "Ni(Me-amd)2", "gases_given_off_less_taken_up": {}, "left_after_its_purge": {"Si*": 19, "C2*": 4.7, "C*": 0.094}}, {"dose": "SiH4", "gases_given_off_less_taken_up": {}, "left_after_its_purge": {"Si*": 19, "C2*": 4.7, "C*": 0.094}}]}, "simulated_window_up_to_400_°C": {"rev-vdW-DF2": "none", "r²SCAN+rVV10": "none", "optB88-vdW": "none", "RPBE": "none", "agreement": "No functional has one.", "rev-vdW-DF2, if every adsorbate crowds every other": "none"}}